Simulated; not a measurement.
{"formula": "ZrAuIn", "space_group": "F-43m", "property": "point defect", "of": {"defect": "Ga on In's site"}, "method": {"name": "r²SCAN supercell at one k-point, searched from several starting structures in PBEsol, corrected for its size, and set against HSE06's band edges", "program": "VASP 6.6.1, with our DFT code for the band edges and the permittivity, and pydefect 0.10.1 for the correction"}, "notes": ["An electron that might trap itself beside it wasn't sought. Only the nearest neighbours are listed, so longer bonds may be left out.", "The remaining notes are on the crystal's structure and ground state.", "In an intermetallic compound, boride, carbide or silicide of a transition metal, the gap in r²SCAN can be too wide as well as too narrow.", "With spin–orbit coupling a gap in r²SCAN is usually too narrow, so it needn't be nearer the real one than the gap without."], "structure": {"cell": {"a": 6.467}, "sites": [["Zr", "4a", 0, 0, 0], ["Au", "4c", 0.25, 0.25, 0.25], ["In", "4b", 0.5, 0.5, 0.5]], "relaxed_in": "r²SCAN", "starting_structure": "a calculated one from the Materials Project"}, "values": {"host_band_gap_eV": 0.68, "stable_charges": [0], "transition_levels": [], "formation_energy_with_fermi_level_at_valence_band_top_eV": {"0": 0.21}, "formation_energy_with_fermi_level_in_mid_gap_eV": 0.21, "growth_for_these_energies": {"favours_the_defect": "most", "chemical_potentials_from_elements_at_0_K_eV": {"Ga": -0.4, "In": -0.21}, "in_equilibrium_with": ["solid ZrAuGa from the Materials Project"]}}, "ground_state": {"method": "r²SCAN", "program": "our DFT code", "energy_above_hull_meV_per_atom": 0, "magnetic_order": "none"}, "notes_on_the_results": {"notes": ["Charges from +2 to −2 were calculated, in a supercell of 48 atoms whose images lie 11.2 Å apart. There, at one mean-value k-point, away from Γ, VASP relaxed 15 defect structures with PBEsol, and then, with r²SCAN, the best at each charge that the defect held. A relaxation stops, often at its first step in the second functional, once it is predicted to gain under 4 meV more in the first or 8 meV in the second, and that gain is counted. One that runs out of steps may have up to 50 meV left. The size correction (after Kumagai and Oba) uses a static permittivity of 24.", "Aligned by the mean electrostatic potential, HSE06's valence-band top lies 0.16 eV below r²SCAN's, and its conduction-band bottom 0.07 eV below r²SCAN's, whose gap is 0.59 eV with the supercell's settings. These values leave out spin–orbit coupling, which narrows the ground state's gap by 0.12 eV. Unless it is said below, a deep level stays put while those edges move, so its depth changes by that edge's shift.", "The defect is neutral at every Fermi level, with no level in the gap.", "At a charge of 0, it has 4 Au at 2.74 Å and 6 Zr at 3.21 Å, where In had 4 Au at 2.80 Å and 6 Zr at 3.23 Å."], "on_the_method": {"known_error": "This sort of defect wasn't checked systematically, but donors' levels deeper than 0.1 eV were 0.4 eV from measured ones on average, and anion vacancies' 0.6 eV; formation energies were 0.5 eV off for Schottky and Frenkel pairs, nearly all in halides, and a like calculation of neutral oxygen vacancies was 0.8 eV off."}}, "run_times": {"this_property": ["Our DFT code, r²SCAN single point (3 atoms, 5×5×5 k-mesh): 4 s on 4 vCPUs (AMD EPYC).", "Our DFT code, HSE06 single point with band energies (3 atoms, 6×6×6 k-mesh, bands at 1 k-point): 14 s on 16 vCPUs (AMD EPYC).", "Our DFT code, r²SCAN single point with band energies (3 atoms, 7×7×7 k-mesh, bands at 4 k-points): 5 s on 4 vCPUs (AMD EPYC).", "Our DFT code, r²SCAN DFPT Γ-point phonons, permittivity and Born charges with their ground state (3 atoms, 8×8×8 k-mesh, further k-points of its own for the field's response): 15 s on 4 vCPUs (Intel Xeon 6975P-C).", "pydefect, finite-size charge corrections, 12 runs: 2 s each on 4 vCPUs (AMD EPYC), summing to 24 s.", "Its runs, timed or not, include those on the perfect crystal, and any on an element, but not those behind its hull of competing phases."]}}